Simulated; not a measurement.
{"material": "amorphous Y₀.₆Si₀.₄O₁.₇ on Ga₂AsP", "family": "amorphous insulators on silicon, germanium and other cubic channels", "design": {"channel": "Ga2AsP", "host": "Y", "guest": "Si", "share": 0.4, "nitrogen": 0}, "what": "one cell of amorphous Y₀.₆Si₀.₄O₁.₇", "formula": "Y24O68Si16", "method": "Quenched from the melt with the learned potential PET-MAD, which also gave the vibrations, and relaxed with its cell in r²SCAN (our DFT code). The gap with vibrations is from one snapshot, so its difference from the gap at rest is noisy. A gap is at Γ. It passes over one filled level for every 20 anions, and up to as many empty ones that are spread over fewer than ten atoms. The optical permittivity is from r²SCAN in VASP.", "check_against_measurements": {"summary": "This method failed its check, against internal photoemission from one group on 12 channels and photoemission from seven groups on silicon. Between channels, a change in the insulator's conduction edge over the channel's valence edge was 0.68 eV off (root mean square), where 0.5 was allowed and predicting no change gives 0.70. A change of insulator was 0.69 eV off for electrons, against 0.64, and 0.87 for holes, against 0.92. Without silica, both were about twice as far off as predicting no change. Against internal photoemission, the conduction edges of insulators other than silica lay 0.5 eV too low on silicon, on average, and 0.5 eV too high on germanium. Barriers for holes were 0.7 eV too high on average, and Al₂O₃'s and HfO₂'s on silicon 0.9 to 2.3 eV too high. Nine of the alloy channels weren't compared, SiGe among them. The channel's gap, which the barrier for electrons subtracts, is unchecked, as are the density, the permittivity and the bonds.", "properties": {}}, "caveats": ["By our own rule, a cell is partly crystallised if its cations' strongest Bragg peak is over half a perfect crystal's. Glassy ones have 0.15 to 0.4 of it, and some lie between.", "The hybrid's gaps of these glasses can miss those of real films by about 2 eV either way. Silica's is 9.9 eV against a measured 8.9 (Afanas'ev and Stesmans, 2000)."], "quench_ps": 14.1, "partly_crystallised": false, "density_g_cm3": 3.945, "optical_permittivity_zz": 2.998, "gap_ev": {"r2scan": 4.69, "hse06": 5.754, "dielectric_dependent_pbe0": 7.284, "dielectric_dependent_pbe0_with_vibrations": 7.021}, "cations": {"Si": {"anions_around": 4.0, "median_bond_angstrom": 1.629}, "Y": {"anions_around": 6.417, "median_bond_angstrom": 2.318}}, "largest_force_left_ev_angstrom": 0.038, "structure_from_learned_potential": {"lattice_angstrom": [[11.562, 0.0, 0.0], [0.0, 11.562, 0.0], [0.0, 0.0, 11.562]], "sites_fractional": [["O", 0.6179, 0.2347, 0.5892], ["Si", 0.9262, 0.2586, 0.8016], ["O", 0.1514, 0.491, 0.9143], ["O", 0.5296, 0.0441, 0.8059], ["Y", 0.5049, 0.605, 0.5378], ["Si", 0.4108, 0.3066, 0.0915], ["O", 0.219, 0.157, 0.607], ["O", 0.3312, 0.9973, 0.2659], ["Si", 0.4397, 0.6285, 0.9392], ["O", 0.6706, 0.6521, 0.2198], ["O", 0.8909, 0.4494, 0.2425], ["Y", 0.4972, 0.5742, 0.1812], ["Y", 0.7382, 0.1105, 0.2474], ["O", 0.1725, 0.6839, 0.6111], ["O", 0.7597, 0.3677, 0.4669], ["O", 0.9629, 0.2209, 0.1939], ["Y", 0.9254, 0.4098, 0.5517], ["Y", 0.4681, 0.3265, 0.3413], ["O", 0.0739, 0.0047, 0.482], ["O", 0.7134, 0.2331, 0.1081], ["O", 0.5263, 0.3363, 0.0183], ["O", 0.8739, 0.1792, 0.9019], ["O", 0.0137, 0.9165, 0.1683], ["O", 0.8734, 0.8281, 0.9676], ["O", 0.0248, 0.9046, 0.7214], ["Si", 0.1667, 0.2196, 0.7208], ["Y", 0.2125, 0.4795, 0.1048], ["O", 0.5226, 0.5077, 0.3796], ["O", 0.1729, 0.358, 0.6961], ["O", 0.6247, 0.4191, 0.1979], ["O", 0.8153, 0.0217, 0.088], ["O", 0.1496, 0.6632, 0.1592], ["O", 0.6677, 0.8399, 0.0709], ["Y", 0.725, 0.5119, 0.3375], ["Y", 0.1995, 0.3387, 0.5009], ["Y", 0.0641, 0.8299, 0.5378], ["O", 0.6425, 0.3113, 0.7988], ["O", 0.3953, 0.5627, 0.8207], ["O", 0.0229, 0.3896, 0.057], ["O", 0.422, 0.0012, 0.0545], ["Y", 0.2541, 0.0577, 0.4382], ["O", 0.2523, 0.1925, 0.8255], ["Si", 0.7721, 0.9143, 0.0132], ["Y", 0.0418, 0.7627, 0.0353], ["O", 0.5792, 0.4661, 0.6541], ["O", 0.1368, 0.775, 0.8699], ["O", 0.0829, 0.9822, 0.9358], ["O", 0.1064, 0.4105, 0.2566], ["Y", 0.7597, 0.651, 0.0363], ["Si", 0.0145, 0.4722, 0.9402], ["O", 0.7348, 0.4474, 0.9952], ["Y", 0.8361, 0.8432, 0.7641], ["Y", 0.9415, 0.1049, 0.5698], ["Si", 0.987, 0.3584, 0.1952], ["O", 0.3822, 0.4072, 0.1911], ["O", 0.3203, 0.2369, 0.4056], ["Y", 0.5264, 0.9116, 0.9389], ["Y", 0.0265, 0.5977, 0.3064], ["O", 0.8506, 0.2693, 0.6846], ["Si", 0.8186, 0.643, 0.5519], ["O", 0.4098, 0.7645, 0.6237], ["O", 0.0931, 0.5036, 0.4942], ["Y", 0.2879, 0.7266, 0.7621], ["Y", 0.3091, 0.3872, 0.8313], ["O", 0.5657, 0.608, 0.9943], ["O", 0.7365, 0.6818, 0.8387], ["O", 0.8046, 0.9041, 0.2922], ["Y", 0.9827, 0.0913, 0.0517], ["Si", 0.4044, 0.8583, 0.5174], ["O", 0.8352, 0.5467, 0.6551], ["O", 0.5651, 0.0143, 0.2346], ["Si", 0.9261, 0.8424, 0.2553], ["O", 0.2518, 0.9313, 0.7645], ["O", 0.7964, 0.1401, 0.4493], ["O", 0.8083, 0.0128, 0.6805], ["Y", 0.7208, 0.4998, 0.801], ["Si", 0.4355, 0.0472, 0.1838], ["Y", 0.2724, 0.7928, 0.2673], ["Si", 0.124, 0.9108, 0.8234], ["Si", 0.7018, 0.2401, 0.473], ["Si", 0.6609, 0.3563, 0.0756], ["O", 0.8836, 0.5803, 0.4412], ["O", 0.4303, 0.2902, 0.7052], ["O", 0.951, 0.3939, 0.839], ["O", 0.2991, 0.3206, 0.0117], ["Si", 0.2044, 0.5913, 0.5101], ["O", 0.3176, 0.5135, 0.5379], ["O", 0.0075, 0.7907, 0.3608], ["Y", 0.613, 0.8257, 0.2765], ["O", 0.0285, 0.2652, 0.5042], ["O", 0.8802, 0.7622, 0.5912], ["O", 0.44, 0.7497, 0.2176], ["O", 0.9056, 0.7187, 0.1818], ["Si", 0.563, 0.3293, 0.6854], ["O", 0.408, 0.9951, 0.5521], ["O", 0.3549, 0.5853, 0.042], ["O", 0.5059, 0.8079, 0.4362], ["O", 0.4301, 0.1938, 0.1762], ["Y", 0.7053, 0.1225, 0.7885], ["O", 0.2742, 0.8575, 0.4539], ["O", 0.2102, 0.6483, 0.3817], ["Y", 0.3759, 0.0851, 0.7198], ["O", 0.9484, 0.591, 0.9692], ["O", 0.6874, 0.6491, 0.5042], ["O", 0.619, 0.2228, 0.3613], ["O", 0.036, 0.1806, 0.7516], ["O", 0.7166, 0.9572, 0.8916], ["O", 0.4183, 0.7634, 0.9028]]}, "structure_after_r2scan": {"lattice_angstrom": [[11.638, -0.146, 0.292], [-0.146, 11.301, 0.121], [0.292, 0.121, 11.76]], "sites_fractional": [["O", 0.6221, 0.2297, 0.592], ["Si", 0.9318, 0.2613, 0.8036], ["O", 0.162, 0.4928, 0.9173], ["O", 0.5325, 0.0403, 0.808], ["Y", 0.5014, 0.6059, 0.5291], ["Si", 0.4065, 0.3072, 0.0971], ["O", 0.2237, 0.1509, 0.6147], ["O", 0.3339, 0.9949, 0.2701], ["Si", 0.4418, 0.628, 0.9348], ["O", 0.6726, 0.6502, 0.2124], ["O", 0.88, 0.4585, 0.227], ["Y", 0.5008, 0.5733, 0.1737], ["Y", 0.7469, 0.1165, 0.2435], ["O", 0.1684, 0.6846, 0.6179], ["O", 0.7638, 0.3672, 0.464], ["O", 0.9388, 0.2212, 0.1973], ["Y", 0.919, 0.4109, 0.5577], ["Y", 0.4738, 0.3229, 0.337], ["O", 0.0797, 0.0052, 0.4813], ["O", 0.7018, 0.2273, 0.0997], ["O", 0.5219, 0.3438, 0.0197], ["O", 0.8749, 0.1816, 0.9056], ["O", 0.0121, 0.9305, 0.1635], ["O", 0.8756, 0.8289, 0.9711], ["O", 0.0294, 0.9031, 0.7172], ["Si", 0.1721, 0.2105, 0.7292], ["Y", 0.2107, 0.4817, 0.1049], ["O", 0.5248, 0.5057, 0.3752], ["O", 0.1877, 0.3531, 0.7075], ["O", 0.6223, 0.4153, 0.1952], ["O", 0.8187, 0.025, 0.0847], ["O", 0.1539, 0.6721, 0.1601], ["O", 0.6679, 0.84, 0.0732], ["Y", 0.7237, 0.5127, 0.3347], ["Y", 0.2031, 0.3398, 0.5159], ["Y", 0.0636, 0.8247, 0.5304], ["O", 0.6343, 0.3148, 0.7943], ["O", 0.4046, 0.5547, 0.8226], ["O", 0.0218, 0.3781, 0.0515], ["O", 0.4289, 0.9951, 0.0612], ["Y", 0.2599, 0.0585, 0.4445], ["O", 0.251, 0.178, 0.8322], ["Si", 0.774, 0.917, 0.0127], ["Y", 0.0464, 0.7742, 0.0369], ["O", 0.5697, 0.4665, 0.6457], ["O", 0.1299, 0.7663, 0.8652], ["O", 0.0811, 0.9746, 0.9307], ["O", 0.0892, 0.4157, 0.2489], ["Y", 0.7707, 0.6494, 0.0347], ["Si", 0.0231, 0.472, 0.9397], ["O", 0.7314, 0.4486, 0.9882], ["Y", 0.8427, 0.8447, 0.7655], ["Y", 0.9437, 0.1027, 0.5688], ["Si", 0.9737, 0.3613, 0.1889], ["O", 0.377, 0.4075, 0.1947], ["O", 0.3205, 0.2426, 0.4099], ["Y", 0.5317, 0.9067, 0.9419], ["Y", 0.0201, 0.6055, 0.3006], ["O", 0.8534, 0.2699, 0.6943], ["Si", 0.8109, 0.6454, 0.5476], ["O", 0.4077, 0.761, 0.6242], ["O", 0.0902, 0.4987, 0.5099], ["Y", 0.2837, 0.7155, 0.7638], ["Y", 0.3147, 0.3751, 0.8397], ["O", 0.5688, 0.6113, 0.9803], ["O", 0.7475, 0.6873, 0.8437], ["O", 0.802, 0.9102, 0.2884], ["Y", 0.9862, 0.0975, 0.0451], ["Si", 0.4043, 0.8567, 0.5181], ["O", 0.8109, 0.5462, 0.6517], ["O", 0.5673, 0.0145, 0.236], ["Si", 0.9247, 0.8514, 0.2531], ["O", 0.2537, 0.9242, 0.7611], ["O", 0.8002, 0.1369, 0.4524], ["O", 0.8095, 0.0137, 0.6828], ["Y", 0.6907, 0.5121, 0.8053], ["Si", 0.442, 0.044, 0.1861], ["Y", 0.2768, 0.7957, 0.2705], ["Si", 0.1229, 0.9049, 0.817], ["Si", 0.7049, 0.2356, 0.4728], ["Si", 0.6559, 0.355, 0.0721], ["O", 0.8835, 0.5809, 0.4418], ["O", 0.43, 0.281, 0.7055], ["O", 0.9682, 0.3972, 0.8361], ["O", 0.2964, 0.3141, 0.0215], ["Si", 0.1955, 0.5956, 0.5141], ["O", 0.3129, 0.5234, 0.5269], ["O", 0.0007, 0.8021, 0.3566], ["Y", 0.616, 0.8246, 0.2751], ["O", 0.0307, 0.2679, 0.5148], ["O", 0.8763, 0.7642, 0.5891], ["O", 0.4422, 0.7458, 0.2203], ["O", 0.9081, 0.7243, 0.1833], ["Si", 0.5615, 0.3266, 0.6812], ["O", 0.4138, 0.996, 0.5505], ["O", 0.3594, 0.5858, 0.0429], ["O", 0.5025, 0.8034, 0.4335], ["O", 0.4319, 0.1926, 0.1791], ["Y", 0.7085, 0.1265, 0.789], ["O", 0.2774, 0.8559, 0.459], ["O", 0.186, 0.6613, 0.3904], ["Y", 0.3827, 0.0766, 0.7204], ["O", 0.9597, 0.5906, 0.9779], ["O", 0.6865, 0.6553, 0.4922], ["O", 0.6246, 0.2209, 0.3649], ["O", 0.0374, 0.1781, 0.7537], ["O", 0.7217, 0.96, 0.8941], ["O", 0.4165, 0.7634, 0.8948]]}, "run_times": ["r²SCAN and HSE06 on the channel's crystal in our DFT code (8 atoms): 49 s on 16 vCPUs (AMD EPYC).", "melt, quench and vibrations of the glass with PET-MAD, 6 runs (108 atoms): 786 to 2,354 s each on 4 vCPUs (AMD EPYC, Intel Xeon).", "r²SCAN relaxation of the glass in our DFT code, 6 runs (108 atoms): 112 to 362 s each on 16 vCPUs (AMD EPYC, Intel Xeon).", "levels of the glass in our DFT code, once with HSE06 and twice with dielectric-dependent PBE0, 6 runs (108 atoms): 221 to 355 s each on 16 vCPUs (AMD EPYC, Intel Xeon).", "melt and quench of the insulator on the channel with PET-MAD, 10 runs (227 atoms): 873 to 2,017 s each on 16 vCPUs (AMD EPYC).", "r²SCAN relaxation of the stack in our DFT code, 10 runs (227 atoms): 156 to 413 s each on 16 vCPUs (AMD EPYC, Intel Xeon)."]}